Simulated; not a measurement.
{"molecule": "Hf(NMe2)3(NSi2H6)", "what": "How tris(dimethylamido)(disilylamido)hafnium ionises, takes up an electron and breaks into ions, in the gas", "formula": "C6H24HfN4Si2", "ligands": {"NMe2": "dimethylamido", "NSi2H6": "disilylamido"}, "about": "Each species is calculated as one molecule in vacuum, in its lowest form found. Molecules are chosen to fill series, and some have never been made.", "series": ["The ions of Hf(NMe2)3X, in the gas", "Ions by the loss of NMe2 from Hf(NMe2)3X, in the gas", "Ions by the loss of X from Hf(NMe2)3X, in the gas"], "method": {"program": "PySCF 2.15.1, with density fitting. Our own code converges most of its orbitals, by direct minimisation, moves the atoms, and does some of its sums in a faster order.", "structures": "Relaxed in ωB97X-D3(BJ) and def2-TZVP (def2-SVP on C and H past 12 atoms), with core potentials beyond Kr, and with diffuse s and p functions for an anion. Differences of its forces gave the harmonic vibrations. Hirshfeld's charges and spins rest on spherical, spin-restricted Hartree–Fock atoms in their ground configurations, with fractional fillings.", "search": "A neutral's shapes, conformers and spins were searched with the learned potential OrbMol-v2, and then with DFT. Each ion was relaxed in its likely spins, first in def2-SVP, from the neutral's structure, from forms that the potential proposed and, with up to 8 atoms, from stretched and bent ones. NMe2⁺ also started with a hydrogen moved on to the radical's N, O or S. An ion is given in the lowest form that any start reached, even if its bonds changed. Other isomers weren't searched for, and may lie lower.", "energies": "Differences of single points on those structures, with all electrons and scalar relativity (X2C), in x2c-TZVPPall with diffuse s, p and d functions (on H, x2c-TZVPall with a diffuse s). Each electronic state is the lowest found in ωB97X-D3(BJ), and the other methods start from it. Open shells are unrestricted, and so is a singlet where that was found to lower it. The main method is ωB97M-V, whose VV10 term is added after convergence, and B2GP-PLYP is a double hybrid. Each species has the spin that is lowest in ωB97M-V, unless all three other functionals put another lower. PBE0, and r²SCAN more so, tend to spread a hole or an extra electron too widely, which makes such ions too stable. An anion counts only if it holds its electron, in ωB97M-V and at its own structure, since the energy of one that doesn't depends on the basis.", "shared_terms": "Every method's value includes the same spin–orbit shift, from two-component X2C with Boettger's screening, in a split-valence basis, with 30% exact and 70% non-collinear Slater exchange, whose spin part is scaled where a transition metal's spin would otherwise change. In tests that scaling itself lowered a state by up to 0.14 eV (2% of an ionisation energy), and which states had it isn't recorded. The shift can also miss much of a degenerate level's lowering, which matters most in small radicals of heavy metals. Adiabatic values and thresholds are for 0 K, with the same unscaled zero-point energies. Vertical ones have none. An affinity is positive where the anion lies below the neutral.", "neutrals_whose_search_was_refined_in_PBE0-D3(BJ)_in_dft": ["Hf(NMe2)3(NSi2H6)", "NMe2", "Hf(NMe2)3", "NSi2H6"]}, "checks_against_measurements": ["On 24 measured vertical ionisation energies of transition metals' compounds (d⁰ and d¹⁰ halides and oxides, metallocenes and two carbonyls), ωB97M-V is off by a mean of 0.22 eV (2.3%), which passes the limit of 5% that was set beforehand, as do its trends. It had no case like this one, so this counts as unchecked.", "On 23 measured adiabatic ionisation energies of transition metals' compounds (small oxides, carbonyls, Cp compounds and three monofluorides), ωB97M-V is off by a mean of 0.22 eV (2.9%), which passes the limit of 5% that was set beforehand, as do its trends. It had no case like this one, so this counts as unchecked.", "On 36 measured adiabatic electron affinities of transition metals' compounds (mostly oxides and carbonyls, with only two halides), ωB97M-V is off by a mean of 0.20 eV (9.8%), which passes the limit of 12% that was set beforehand, as do its trends. It had no case like this one, so this counts as unchecked.", "On 14 measured vertical detachment energies (two thirds of them of metal halides' closed-shell anions), ωB97M-V is off by a mean of 0.13 eV (2.7%), but that is too few to judge. It gave no value for 1 more. Its mean signed error is -2.0%, and its largest is 0.22 eV. Its differences between related molecules are 17% off, and 5 of the 5 that are clearly not zero have the right sign. The other methods' mean errors are PBE0-D3(BJ) 11.1% on 14, r²SCAN-D4 15.0% on 14, B2GP-PLYP-D3(BJ) 5.4% on 14, CCSD(T) 1.2% on 14.", "On 16 measured thresholds of dissociative ionisation (of halomethanes, three hydrides and three carbonyls), ωB97M-V is off by a mean of 0.25 eV (2.1%), which passes the limit of 3% that was set beforehand, as do its trends. It had no case like this one, so this counts as unchecked.", "Vertical affinities and the other thresholds have no check of their own."], "check_of_the_search": "120 of these molecules, of up to 25 atoms, were drawn at random and calculated again from other starts, with twice the search. Of 63 main-group ones, 59 kept their ionisation energies and adiabatic affinity within 0.05 eV (about 0.5% of an ionisation energy), and in 1 a value changed by over 0.2 eV or only one search found the ion. Of 57 with a transition metal, 54 kept their ionisation energies and adiabatic affinity within 0.05 eV (about 0.5% of an ionisation energy), and in none a value changed by over 0.2 eV or only one search found the ion.", "check_in_a_second_code": "Psi4 1.11 repeated ωB97M-V's single points for 56 small molecules drawn at random, from its own first guess and with no search for the electronic state. Of 99 adiabatic ionisation energies and affinities, 88 agree within 0.02 eV (about 0.2% of an ionisation energy, or 1% of an affinity), and 9 differ by over 0.1 eV. In 8 of those Psi4's total energies are the higher, as they would be if it stopped in a higher state. The median difference is 0.3 meV. ", "ionisation": {"vertical_ionisation_energy": {"eV": {"ωB97M-V": 7.96, "PBE0-D3(BJ)": 7.52, "r²SCAN-D4": 7.19, "B2GP-PLYP-D3(BJ)": 7.92}, "agreement": "They agree on its sign, and span 0.77 eV (10% of ωB97M-V's).", "of_which_eV": {"spin–orbit": 0.0}}, "adiabatic_ionisation_energy": {"the_ion_is": "rearranged", "eV": {"ωB97M-V": 7.17, "PBE0-D3(BJ)": 6.96, "r²SCAN-D4": 6.83, "B2GP-PLYP-D3(BJ)": 7.11}, "agreement": "They agree on its sign, and span 0.34 eV (5% of ωB97M-V's).", "of_which_eV": {"zero-point": 0.0, "spin–orbit": 0.01}}, "the_ion's_relaxation_from_the_neutral's_structure_in_ωB97M-V_eV": -0.81, "the_orbital_that_is_emptied_in_ωB97M-V": {"percent_on": {"N 2p": 70, "H 1s": 18, "Hf 5d": 7}, "rms_radius_Å": 1.7, "without_that_electron_it_is_a": "doublet"}, "notes": ["Hf(NMe2)3(NSi2H6)⁺ has 1 new Hf–H contact at a bonding distance (2.25 Å).", "A spectrum is unlikely to show the adiabatic value, since that form is so unlike the neutral, and a barrier may lie between them."]}, "attachment": {"adiabatic_electron_affinity": {"eV": {"ωB97M-V": -0.32, "PBE0-D3(BJ)": -0.25, "r²SCAN-D4": -0.17, "B2GP-PLYP-D3(BJ)": -0.4}, "agreement": "They agree on its sign, and span 0.23 eV (72% of ωB97M-V's).", "of_which_eV": {"zero-point": 0.11, "spin–orbit": -0.03}}, "anion's_vertical_detachment_energy": {"eV": {"ωB97M-V": 0.9, "PBE0-D3(BJ)": 0.95, "r²SCAN-D4": 1.05, "B2GP-PLYP-D3(BJ)": 0.82}, "agreement": "They agree on its sign, and span 0.23 eV (26% of ωB97M-V's).", "of_which_eV": {"spin–orbit": 0.0}}, "the_extra_electron's_orbital_in_the_relaxed_anion_in_ωB97M-V": {"percent_on": {"Hf 5d": 66, "Hf 6s": 19}, "rms_radius_Å": 2.0, "without_that_electron_it_is_a": "singlet"}, "notes": ["At the neutral's structure, Hf(NMe2)3(NSi2H6)⁻ isn't bound in these calculations, so no vertical affinity is given.", "In ωB97M-V the anion lies above the neutral and a free electron, so it's at best metastable."]}, "breaking": {"a_threshold_is": "The least energy that an electron has to bring, for two parts at rest in their lowest forms. An ion can appear later than that, since no barrier or rate of breaking is calculated, and attachment happens only at the molecule's resonances, which aren't calculated either. A negative threshold means that the step gives out energy. To break a bond into neutrals or an ion pair, an electron usually has to excite the molecule first, which can take several eV more than the energy given. Only the breaks that are listed were calculated, and another, such as one within a ligand or the loss of H2 or HX, may need less.", "breaks": [{"parts": [{"species": "Hf(NMe2)2(NSi2H6)", "name": "bis(dimethylamido)(disilylamido)hafnium", "spins": {"Hf(NMe2)2(NSi2H6)": "doublet", "Hf(NMe2)2(NSi2H6)⁺": "singlet", "Hf(NMe2)2(NSi2H6)⁻": "singlet"}, "in_ωB97M-V_eV": {"adiabatic ionisation energy, to Hf(NMe2)2(NSi2H6)⁺ (rearranged)": 5.0, "adiabatic electron affinity": 0.59}, "notes": ["Hf(NMe2)2(NSi2H6)⁺ has 1 new Hf–Si contact at a bonding distance (2.83 Å) and 2 new Hf–H contacts at a bonding distance (2.12 Å).", "In the search's def2-SVP, the lowest form with the neutral's bonds is a triplet 2.3 eV higher, which may not be a minimum."]}, {"species": "NMe2", "name": "dimethylaminyl radical", "spins": {"NMe2": "doublet", "NMe2⁺": "singlet", "NMe2⁻": "singlet"}, "in_ωB97M-V_eV": {"adiabatic ionisation energy, to NMe2⁺ (rearranged)": 5.76, "adiabatic electron affinity": 0.47}, "notes": ["NMe2⁺ has 1 stretched or broken C–H bond (1.97 Å) and 1 new N–H contact at a bonding distance (1.02 Å).", "In the search's def2-SVP, the lowest form with the neutral's bonds is a triplet 3.2 eV higher, which may not be a minimum."]}], "thresholds": [{"bond dissociation energy at 0 K": "Hf(NMe2)3(NSi2H6) → Hf(NMe2)2(NSi2H6) + NMe2", "eV": {"ωB97M-V": 4.19, "PBE0-D3(BJ)": 3.99, "r²SCAN-D4": 3.87, "B2GP-PLYP-D3(BJ)": 4.24}, "agreement": "They agree on its sign, and span 0.37 eV (9% of ωB97M-V's).", "of_which_eV": {"zero-point": -0.12, "spin–orbit": 0.04}}, {"dissociative ionisation": "e⁻ + Hf(NMe2)3(NSi2H6) → Hf(NMe2)2(NSi2H6)⁺ (rearranged) + NMe2 + 2 e⁻", "eV": {"ωB97M-V": 9.19, "PBE0-D3(BJ)": 8.98, "r²SCAN-D4": 8.91, "B2GP-PLYP-D3(BJ)": 9.14}, "agreement": "They agree on its sign, and span 0.28 eV (3% of ωB97M-V's).", "of_which_eV": {"zero-point": -0.04, "spin–orbit": 0.05}, "dissociation_energy_of_Hf(NMe2)3(NSi2H6)⁺_into_these_in_ωB97M-V_eV": 2.02}, {"dissociative ionisation": "e⁻ + Hf(NMe2)3(NSi2H6) → Hf(NMe2)2(NSi2H6) + NMe2⁺ (rearranged) + 2 e⁻", "eV": {"ωB97M-V": 9.94, "PBE0-D3(BJ)": 9.88, "r²SCAN-D4": 9.86, "B2GP-PLYP-D3(BJ)": 9.98}, "agreement": "They agree on its sign, and span 0.12 eV (1% of ωB97M-V's).", "of_which_eV": {"zero-point": 0.03, "spin–orbit": 0.04}, "dissociation_energy_of_Hf(NMe2)3(NSi2H6)⁺_into_these_in_ωB97M-V_eV": 2.78}, {"dissociative attachment": "e⁻ + Hf(NMe2)3(NSi2H6) → Hf(NMe2)2(NSi2H6)⁻ + NMe2", "eV": {"ωB97M-V": 3.6, "PBE0-D3(BJ)": 3.44, "r²SCAN-D4": 3.33, "B2GP-PLYP-D3(BJ)": 3.66}, "agreement": "They agree on its sign, and span 0.33 eV (9% of ωB97M-V's).", "of_which_eV": {"zero-point": -0.22, "spin–orbit": 0.05}, "dissociation_energy_of_Hf(NMe2)3(NSi2H6)⁻_into_these_in_ωB97M-V_eV": 3.28}, {"dissociative attachment": "e⁻ + Hf(NMe2)3(NSi2H6) → Hf(NMe2)2(NSi2H6) + NMe2⁻", "eV": {"ωB97M-V": 3.72, "PBE0-D3(BJ)": 3.59, "r²SCAN-D4": 3.47, "B2GP-PLYP-D3(BJ)": 3.78}, "agreement": "They agree on its sign, and span 0.31 eV (8% of ωB97M-V's).", "of_which_eV": {"zero-point": -0.2, "spin–orbit": 0.04}, "dissociation_energy_of_Hf(NMe2)3(NSi2H6)⁻_into_these_in_ωB97M-V_eV": 3.41}, {"ion pair": "e⁻ + Hf(NMe2)3(NSi2H6) → Hf(NMe2)2(NSi2H6)⁺ (rearranged) + NMe2⁻ + e⁻", "eV": {"ωB97M-V": 8.72, "PBE0-D3(BJ)": 8.58, "r²SCAN-D4": 8.51, "B2GP-PLYP-D3(BJ)": 8.68}, "agreement": "They agree on its sign, and span 0.21 eV (2% of ωB97M-V's).", "of_which_eV": {"zero-point": -0.12, "spin–orbit": 0.05}}]}, {"parts": [{"species": "Hf(NMe2)3", "name": "tris(dimethylamido)hafnium", "spins": {"Hf(NMe2)3": "doublet", "Hf(NMe2)3⁺": "singlet", "Hf(NMe2)3⁻": "singlet"}, "in_ωB97M-V_eV": {"adiabatic ionisation energy": 5.23, "adiabatic electron affinity": 0.11}}, {"species": "NSi2H6", "name": "disilylaminyl radical", "spins": {"NSi2H6": "doublet", "NSi2H6⁺": "singlet", "NSi2H6⁻": "singlet"}, "in_ωB97M-V_eV": {"adiabatic ionisation energy, to NSi2H6⁺ (rearranged)": 5.74, "adiabatic electron affinity": 2.97}, "notes": ["NSi2H6⁺ has 1 stretched or broken Si–H bond (2.29 Å) and 1 new N–H contact at a bonding distance (1.02 Å).", "In the search's def2-SVP, the lowest form with the neutral's bonds is a triplet 3.4 eV higher, which may not be a minimum."]}], "thresholds": [{"bond dissociation energy at 0 K": "Hf(NMe2)3(NSi2H6) → Hf(NMe2)3 + NSi2H6", "eV": {"ωB97M-V": 5.2, "PBE0-D3(BJ)": 5.01, "r²SCAN-D4": 4.87, "B2GP-PLYP-D3(BJ)": 5.35}, "agreement": "They agree on its sign, and span 0.48 eV (9% of ωB97M-V's).", "of_which_eV": {"zero-point": -0.11, "spin–orbit": 0.04}}, {"dissociative ionisation": "e⁻ + Hf(NMe2)3(NSi2H6) → Hf(NMe2)3⁺ + NSi2H6 + 2 e⁻", "eV": {"ωB97M-V": 10.43, "PBE0-D3(BJ)": 10.24, "r²SCAN-D4": 10.12, "B2GP-PLYP-D3(BJ)": 10.51}, "agreement": "They agree on its sign, and span 0.39 eV (4% of ωB97M-V's).", "of_which_eV": {"zero-point": -0.04, "spin–orbit": 0.01}, "dissociation_energy_of_Hf(NMe2)3(NSi2H6)⁺_into_these_in_ωB97M-V_eV": 3.27}, {"dissociative ionisation": "e⁻ + Hf(NMe2)3(NSi2H6) → Hf(NMe2)3 + NSi2H6⁺ (rearranged) + 2 e⁻", "eV": {"ωB97M-V": 10.94, "PBE0-D3(BJ)": 10.87, "r²SCAN-D4": 10.89, "B2GP-PLYP-D3(BJ)": 11.03}, "agreement": "They agree on its sign, and span 0.16 eV (1% of ωB97M-V's).", "of_which_eV": {"zero-point": 0.04, "spin–orbit": 0.04}, "dissociation_energy_of_Hf(NMe2)3(NSi2H6)⁺_into_these_in_ωB97M-V_eV": 3.77}, {"dissociative attachment": "e⁻ + Hf(NMe2)3(NSi2H6) → Hf(NMe2)3⁻ + NSi2H6", "eV": {"ωB97M-V": 5.09, "PBE0-D3(BJ)": 4.9, "r²SCAN-D4": 4.79, "B2GP-PLYP-D3(BJ)": 5.14}, "agreement": "They agree on its sign, and span 0.35 eV (7% of ωB97M-V's).", "of_which_eV": {"zero-point": -0.2, "spin–orbit": 0.06}, "dissociation_energy_of_Hf(NMe2)3(NSi2H6)⁻_into_these_in_ωB97M-V_eV": 4.77}, {"dissociative attachment": "e⁻ + Hf(NMe2)3(NSi2H6) → Hf(NMe2)3 + NSi2H6⁻", "eV": {"ωB97M-V": 2.23, "PBE0-D3(BJ)": 2.15, "r²SCAN-D4": 2.02, "B2GP-PLYP-D3(BJ)": 2.4}, "agreement": "They agree on its sign, and span 0.38 eV (17% of ωB97M-V's).", "of_which_eV": {"zero-point": -0.13, "spin–orbit": 0.04}, "dissociation_energy_of_Hf(NMe2)3(NSi2H6)⁻_into_these_in_ωB97M-V_eV": 1.92}, {"ion pair": "e⁻ + Hf(NMe2)3(NSi2H6) → Hf(NMe2)3⁺ + NSi2H6⁻ + e⁻", "eV": {"ωB97M-V": 7.46, "PBE0-D3(BJ)": 7.39, "r²SCAN-D4": 7.27, "B2GP-PLYP-D3(BJ)": 7.57}, "agreement": "They agree on its sign, and span 0.30 eV (4% of ωB97M-V's).", "of_which_eV": {"zero-point": -0.06, "spin–orbit": 0.01}}]}], "notes": ["In ωB97M-V the lowest dissociative ionisation here is e⁻ + Hf(NMe2)3(NSi2H6) → Hf(NMe2)2(NSi2H6)⁺ (rearranged) + NMe2 + 2 e⁻, at 9.19 eV. It's the lowest in the other methods too.", "Of the thresholds given, the lowest whose ion keeps its own bonds is e⁻ + Hf(NMe2)3(NSi2H6) → Hf(NMe2)3⁺ + NSi2H6 + 2 e⁻, at 10.43 eV.", "In ωB97M-V the lowest dissociative attachment here is e⁻ + Hf(NMe2)3(NSi2H6) → Hf(NMe2)3 + NSi2H6⁻, at 2.23 eV. It's the lowest in the other methods too."]}, "structures": [{"species": "Hf(NMe2)3(NSi2H6)", "spin": "singlet", "in_ωB97X-D3(BJ)": {"parts": [{"part": "Hf", "count": 1, "Hirshfeld_charge_e": 0.72}, {"part": "NMe2", "count": 1, "distances_Å": {"Hf–N": 2.043}, "Hirshfeld_charge_e": -0.15}, {"part": "NMe2", "count": 2, "distances_Å": {"Hf–N": 2.032}, "Hirshfeld_charge_e": -0.12}, {"part": "NSi2H6", "count": 1, "distances_Å": {"Hf–N": 2.093}, "Hirshfeld_charge_e": -0.32}], "angles_degrees": {"N–Hf–N": [105, 110, 111, 114]}, "zero_point_energy_eV": 8.252, "atoms_Å": "Hf 0.000 0.000 0.000; C 1.817 -2.562 -0.108; N 0.737 -1.832 0.525; C 0.128 -2.570 1.616; H 1.470 -3.517 -0.551; H 2.272 -1.964 -0.914; H 2.620 -2.807 0.614; H -0.682 -1.982 2.082; H 0.860 -2.803 2.413; H -0.314 -3.527 1.276; C 1.291 1.913 -2.185; N 0.763 0.629 -1.775; C 0.773 -0.360 -2.838; H 2.336 1.830 -2.542; H 1.283 2.619 -1.341; H 0.693 2.356 -3.005; H 0.322 -1.310 -2.493; H 1.801 -0.591 -3.180; H 0.188 -0.029 -3.717; C 0.989 1.196 2.770; N 0.380 1.349 1.467; C -0.217 2.656 1.257; H 1.412 0.185 2.876; H 0.253 1.346 3.585; H 1.810 1.923 2.928; H -0.994 2.883 2.012; H -0.707 2.706 0.266; H 0.535 3.468 1.289; Si -3.069 0.011 1.119; N -2.075 0.045 -0.271; Si -2.694 0.576 -1.779; H -2.216 -0.293 2.305; H -3.745 1.315 1.377; H -4.130 -1.032 1.046; H -2.241 -0.296 -2.897; H -2.277 1.971 -2.106; H -4.186 0.554 -1.759"}}, {"species": "Hf(NMe2)3(NSi2H6)⁺", "spin": "doublet", "⟨S²⟩_in_ωB97M-V": 0.76, "starts_relaxed": {"by the learned potential": 35, "by DFT": 3}, "in_ωB97X-D3(BJ)": {"parts": [{"part": "Hf", "count": 1, "Hirshfeld_charge_e": 0.71, "Hirshfeld_spin": 0.01}, {"part": "NMe2", "count": 1, "distances_Å": {"Hf–N": 2.008}, "Hirshfeld_charge_e": -0.04, "Hirshfeld_spin": 0.0}, {"part": "NMe2", "count": 1, "distances_Å": {"Hf–N": 2.002}, "Hirshfeld_charge_e": -0.01, "Hirshfeld_spin": 0.06}, {"part": "NMe2", "count": 1, "distances_Å": {"Hf–N": 2.253}, "Hirshfeld_charge_e": 0.4, "Hirshfeld_spin": 0.92}, {"part": "NSi2H6", "count": 1, "distances_Å": {"Hf–N": 2.076}, "Hirshfeld_charge_e": -0.07, "Hirshfeld_spin": 0.01}], "angles_degrees": {"N–Hf–N": [95, 97, 101, 117, 120]}, "zero_point_energy_eV": 8.254, "atoms_Å": "Hf 0.000 0.000 0.000; C 0.637 -0.604 3.062; N 0.914 0.041 1.787; C 2.055 0.953 1.858; H 0.446 0.146 3.850; H 1.489 -1.227 3.391; H -0.253 -1.246 2.990; H 2.244 1.424 0.875; H 2.978 0.420 2.149; H 1.885 1.766 2.585; C -2.907 -1.032 -0.813; N -1.615 -1.171 -0.168; C -1.447 -2.422 0.563; H -3.729 -1.073 -0.076; H -3.075 -1.835 -1.553; H -2.971 -0.067 -1.340; H -2.182 -2.528 1.380; H -0.438 -2.473 1.020; H -1.540 -3.298 -0.104; C 1.114 -1.533 -2.584; N 1.397 -1.308 -1.189; C 2.589 -1.941 -0.688; H 0.787 -2.582 -2.716; H 0.313 -0.868 -2.933; H 2.021 -1.389 -3.196; H 3.465 -1.378 -1.066; H 2.605 -1.922 0.409; H 2.679 -2.974 -1.065; Si -1.058 2.587 -0.612; N 0.227 1.657 -1.230; Si 1.573 2.099 -2.208; H -1.539 1.582 0.452; H -2.214 2.805 -1.509; H -0.676 3.823 0.104; H 2.709 1.208 -1.824; H 1.294 1.876 -3.649; H 1.964 3.511 -1.980"}}, {"species": "Hf(NMe2)3(NSi2H6)⁻", "spin": "doublet", "⟨S²⟩_in_ωB97M-V": 0.75, "starts_relaxed": {"by the learned potential": 35, "by DFT": 3}, "in_ωB97X-D3(BJ)": {"parts": [{"part": "Hf", "count": 1, "Hirshfeld_charge_e": 0.55, "Hirshfeld_spin": 0.71}, {"part": "NMe2", "count": 2, "distances_Å": {"Hf–N": 2.104}, "Hirshfeld_charge_e": -0.31, "Hirshfeld_spin": 0.06}, {"part": "NMe2", "count": 1, "distances_Å": {"Hf–N": 2.114}, "Hirshfeld_charge_e": -0.37, "Hirshfeld_spin": 0.09}, {"part": "NSi2H6", "count": 1, "distances_Å": {"Hf–N": 2.164}, "Hirshfeld_charge_e": -0.56, "Hirshfeld_spin": 0.09}], "angles_degrees": {"N–Hf–N": [94, 99, 132, 148]}, "zero_point_energy_eV": 8.145, "atoms_Å": "Hf 0.000 0.000 0.000; C -0.383 -3.124 0.601; N -0.108 -2.074 -0.341; C 0.244 -2.584 -1.644; H 0.501 -3.779 0.778; H -0.678 -2.697 1.575; H -1.213 -3.787 0.270; H 0.483 -1.753 -2.330; H -0.581 -3.168 -2.109; H 1.137 -3.249 -1.609; C 2.331 1.117 -2.081; N 1.852 0.406 -0.935; C 2.919 -0.204 -0.180; H 3.034 1.943 -1.816; H 1.484 1.566 -2.627; H 2.880 0.461 -2.798; H 2.512 -0.746 0.698; H 3.649 0.537 0.219; H 3.498 -0.951 -0.770; C 0.909 2.424 1.703; N 0.281 1.127 1.756; C -0.006 0.714 3.103; H 1.153 2.689 0.661; H 1.859 2.457 2.284; H 0.255 3.230 2.105; H 0.916 0.601 3.719; H -0.525 -0.260 3.104; H -0.664 1.433 3.639; Si -3.041 -0.936 -0.777; N -2.149 0.255 0.021; Si -2.694 1.677 0.750; H -2.507 -1.293 -2.127; H -3.184 -2.225 -0.030; H -4.455 -0.482 -1.021; H -1.880 2.881 0.397; H -2.753 1.638 2.245; H -4.098 2.009 0.324"}}], "run_times": ["ωB97X-D3(BJ) relaxations of a neutral species, with its vibrations, and its single points in four functionals and with spin–orbit coupling, and its ions at that structure, its Hartree–Fock orbitals and its dipole in small fields, in PySCF, 3 runs (28 to 37 atoms): 3,683 to 5,168 s each on 16 vCPUs (AMD EPYC).", "search over the ions' shapes, conformers and spins, with the learned potential OrbMol-v2, 5 runs (9 to 37 atoms): 55 to 483 s each on 4 vCPUs (AMD EPYC).", "ωB97X-D3(BJ) relaxations of a cation, with its vibrations, and its single points in four functionals and with spin–orbit coupling, in PySCF, 3 runs (28 to 37 atoms): 1,635 to 8,751 s each on 16 vCPUs (AMD EPYC).", "ωB97X-D3(BJ) relaxations of an anion, with its vibrations, and its single points in four functionals and with spin–orbit coupling, in PySCF, 3 runs (28 to 37 atoms): 2,866 to 8,459 s each on 16 vCPUs (AMD EPYC, Intel Xeon).", "search over shapes, conformers and spins, with the learned potential OrbMol-v2 (28 atoms): 144 s on 4 vCPUs (AMD EPYC).", "ωB97X-D3(BJ) relaxations of a neutral species, with its vibrations, and its single points in four functionals and with spin–orbit coupling, and its ions at that structure, its Hartree–Fock orbitals and its dipole in small fields, in PySCF, 2 runs (9 atoms): 333 to 539 s each on 4 vCPUs (AMD EPYC).", "ωB97X-D3(BJ) relaxations of a cation, with its vibrations, and its single points in four functionals and with spin–orbit coupling, in PySCF, 2 runs (9 atoms): 185 to 224 s each on 4 vCPUs (AMD EPYC, Intel Xeon).", "ωB97X-D3(BJ) relaxations of an anion, with its vibrations, and its single points in four functionals and with spin–orbit coupling, in PySCF, 2 runs (9 atoms): 236 to 320 s each on 4 vCPUs (AMD EPYC)."]}